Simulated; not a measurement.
{"formula": "Zr6Fe2Ga", "space_group": "Immm", "property": "magnetic ground state among collinear orders", "method": {"name": "r²SCAN", "program": "dft", "known_error": "On metals of V to Ni other than oxides and halides in our tests, it told rightly whether a magnet has a net moment or is an antiferromagnet in 82 of 96, made strong magnets' net moments 14% too large on average, and gave moments to 13 of 22 that have no magnetic order. Its competing phases and elements may have used any of our builds. Put on one zero, their energies agreed within 0.13 meV per atom in nine of ten, but about one magnetic run in fifty ended in another state."}, "notes": ["The moments are spins alone, and a site's is that within a sphere whose radius is about 0.4 of its atom's shortest bond.", "A label such as Zr1 counts that element's sites, in the structure's order.", "The polarisation is averaged over about 0.1 eV.", "Moments that are too large can reverse the polarisation's sign, as they do in iron.", "r²SCAN puts the magnetic metals Cr, Fe and Co too low in energy beside many of their compounds, so one that has been made can seem unstable, most of all where that element is among its competing phases.", "In our tests r²SCAN made most magnetic metals' net moments too large, a few by over half. A weak moment can be several times too large, and even a large one may not be real."], "caution": "Some of these results are doubtful; see the notes after them.", "values": {"magnetic_order": "ferrimagnetic", "kind_of_order_is_decided_in_this_method": false, "net_moment_μB_per_formula_unit": 0.41, "magnetisation_T": 0.027, "site_moments_μB": {"Zr1": 0.03, "Zr2": 0.07, "Zr3": 0.11, "Fe1": 1.62, "Fe2": -1.98, "Ga1": -0.05}, "spin_polarisation_at_fermi_level_percent": 22, "list_of_orders": [{"order": "the ground state's order (spins opposed in none of the Fe2–Fe2 pairs at 2.39 Å, none of the Fe1–Fe1 pairs at 2.91 Å, all of the Fe1–Fe2 pairs at 4.01 Å and all at 5.23 Å)", "energy_meV_per_magnetic_atom": 0}, {"order": "spins opposed in none of the Fe2–Fe2 pairs at 2.39 Å, none of the Fe1–Fe1 pairs at 2.91 Å, all of the Fe1–Fe2 pairs at 4.01 Å and none at 5.23 Å", "energy_meV_per_magnetic_atom": 9.4}, {"order": "spins opposed in none of the Fe2–Fe2 pairs at 2.39 Å, none of the Fe1–Fe1 pairs at 2.91 Å, all of the Fe1–Fe2 pairs at 4.01 Å and half at 5.23 Å", "energy_meV_per_magnetic_atom": 14.0}, {"order": "spins opposed in all of the Fe2–Fe2 pairs at 2.39 Å, none of the Fe1–Fe1 pairs at 2.91 Å, all of the Fe1–Fe2 pairs at 4.01 Å and half at 5.23 Å", "energy_meV_per_magnetic_atom": 60}]}, "structure": {"cell": {"a": 8.405, "b": 8.648, "c": 9.863}, "sites": [["Zr", "8l", 0, 0.3036, 0.2351], ["Zr", "8m", 0.19, 0, 0.1683], ["Zr", "8n", 0.2931, 0.3092, 0], ["Fe", "4g", 0, 0.1682, 0], ["Fe", "4i", 0, 0, 0.3789], ["Ga", "2b", 0, 0.5, 0.5], ["Ga", "2d", 0.5, 0, 0.5]], "relaxed_in": "r²SCAN", "starting_structure": "a calculated one from the Alexandria database"}, "ground_state": {"method": "r²SCAN", "program": "dft", "energy_above_hull_meV_per_atom": 146}, "notes_on_the_results": {"notes": ["By their coarse meshes of k-points, the list's energies can be several meV off.", "The magnetic order is undecided, since the lowest states are too close to rank with confidence. One of them has opposed spins and no net moment, and the values are for another. Spins are parallel out to 2.91 Å, and opposed in all of the Fe1–Fe2 pairs at 4.01 Å and in all at 5.23 Å.", "This is the lowest state found from 24 collinear starts. The list's distances and energies, per Fe, are from rougher runs with fewer k-points, on the structure relaxed from parallel spins. Some spins of a parallel start turned over by themselves, so there is no relaxed parallel state to compare with. The list leaves out further states, from +14.0 up."]}}